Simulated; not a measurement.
{"formula": "RbCa2Nb3O10", "space_group": "P4/mmm", "property": "electronic permittivity and Born charges", "method": {"name": "HSE06 perturbation theory, with the ions held, on the structure from r²SCAN", "program": "dft", "known_error": "In our tests of HSE06 on 19 crystals without moments, the electronic permittivity was typically 2% from the measured one, and at worst 35% too low."}, "notes": ["The indices and the reflectance, at normal incidence, hold well below the gap and above the vibrations, and the polarisability is by Clausius and Mossotti's relation. A single permittivity is a mean over directions, and the single index and the reflectance follow from the mean electronic permittivity. The principal indices are listed lowest first, and the birefringence is their spread.", "Tensors have x along a and y in the plane of a and b, and a Born tensor is that of the atom at its site's listed position, with a row for each direction of the field. An element's sites are numbered in the structure's order.", "The remaining notes are on the crystal's structure and ground state.", "A real form can lie above another if it is made at high pressure or temperature. DFT can also misrank two forms, as r²SCAN puts rutile above anatase, and hcp Co above bcc.", "The gap in r²SCAN is typically 20 to 30% too narrow, by our tests."], "caution": "Some of these results are doubtful; see the notes after them.", "values": {"electronic_permittivity": 3.92, "refractive_index": 1.98, "principal_refractive_indices": [1.906, 2.016, 2.016], "birefringence": 0.11, "reflectance_below_the_gap": 0.108, "electronic_polarisability_Å3_per_formula_unit": 27.1, "electronic_permittivity_tensor": [[4.07, 0, 0], [0, 4.07, 0], [0, 0, 3.63]], "born_charges_e": [{"site": "Rb", "mean": 1.45, "tensor": [[1.24, 0, 0], [0, 1.24, 0], [0, 0, 1.86]]}, {"site": "Ca", "mean": 2.37, "tensor": [[2.51, 0, 0], [0, 2.51, 0], [0, 0, 2.07]]}, {"site": "Nb1", "mean": 7.44, "tensor": [[8.26, 0, 0], [0, 8.26, 0], [0, 0, 5.8]]}, {"site": "Nb2", "mean": 6.46, "tensor": [[6.97, 0, 0], [0, 6.97, 0], [0, 0, 5.42]]}, {"site": "O1", "mean": -3.08, "tensor": [[-6.38, 0, 0], [0, -1.69, 0], [0, 0, -1.17]]}, {"site": "O2", "mean": -1.92, "tensor": [[-1.1, 0, 0], [0, -1.1, 0], [0, 0, -3.56]]}, {"site": "O3", "mean": -2.58, "tensor": [[-1.91, 0, 0], [0, -1.91, 0], [0, 0, -3.92]]}, {"site": "O4", "mean": -2.84, "tensor": [[-5.41, 0, 0], [0, -1.79, 0], [0, 0, -1.33]]}]}, "structure": {"cell": {"a": 3.907, "c": 15.058}, "sites": [["Rb", "1a", 0, 0, 0], ["Ca", "2g", 0, 0, 0.3506], ["Nb", "1d", 0.5, 0.5, 0.5], ["Nb", "2h", 0.5, 0.5, 0.2179], ["O", "2e", 0, 0.5, 0.5], ["O", "2h", 0.5, 0.5, 0.1005], ["O", "2h", 0.5, 0.5, 0.3708], ["O", "4i", 0, 0.5, 0.2464]], "relaxed_in": "r²SCAN", "starting_structure": "a calculated one from the Materials Project"}, "ground_state": {"method": "r²SCAN", "program": "dft", "energy_above_hull_meV_per_atom": 46, "magnetic_order": "none"}, "notes_on_the_results": {"notes": ["The structure's stability wasn't tested in HSE06. In r²SCAN a vibration at Γ is imaginary, at 128i cm⁻¹.", "The remaining notes are on the crystal's structure and ground state.", "The crystal lies 46 meV per atom above another structure of this formula, one from OQMD in space group Pc."]}, "run_times": {"this_property": ["HSE06 single point (16 atoms, 32 k-points): 22 s on 16 vCPUs (Intel Xeon).", "HSE06 DFPT permittivity and Born charges with their ground state (16 atoms, 32 k-points, further k-points of its own for the field's response): 2.3 min on 16 vCPUs (Intel Xeon).", "Together these used 43 vCPU-minutes."]}}